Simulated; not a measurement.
{"series": "Permittivity and gap: rutile TiO₂ with 2 Al for Ti and 1 O vacancy in 8 formula units, in the lowest arrangement found, as a (hkl) film at +2% biaxial strain", "what_changes": "the film's plane", "about": "These values are gathered from the members' own records, and the series may have further members that aren't given here. A pair of members is compared in the methods that have both. The methods disagree on it if two put it in opposite orders, each by more than any stated margin, and it's otherwise too close to tell if one is within that margin. Signs are counted likewise. A percentage is null where the mean size is within the margin. Agreement between methods doesn't show that they're right.", "quantities": [{"quantity": "1000 over the static permittivity normal to the film", "methods_and_checks": ["DFT in VASP at 0 K, in small ordered cells, from structures that the learned potential PET-MAD proposed. Each functional has its own relaxations. A ferroelectric cell's permittivity is that of one frozen domain. So a dopant or strain that makes it more polar can lower it here, and yet raise it at room temperature, by bringing the Curie point nearer. No such permittivity has a check against measurements. Of the checks against measurements that bear on such cells, r²SCAN+rVV10 passed 1 and missed 4, as the members' records say. It missed the check of changes with doping and alloying. A doped cell is one arrangement in one shape of cell, either of which can decide the sign of a change. Undoped rutile TiO₂ is much too soft here. Its permittivity in r²SCAN+rVV10 is about 270 along a and 440 along c, against a measured 90 and 167 at room temperature, and 115 and 251 at 4 K (Samara and Peercy). So it probably turns polar too readily with strain or dopants. In PBEsol even the stress-free crystal distorts, by its vibration at (½, ½, ¼), which the real one doesn't."], "members": [{"member": "(001)", "note": "As the cell repeats, its added Al atoms form endless sheets of sites under 4.7 Å apart. By formal charges, its ions' shifts give a polarisation in µC/cm² of 14.8 in r²SCAN+rVV10, 16 in PBEsol and 13.7 in the LDA. Its own record lists a doubt.", "r²SCAN+rVV10": 13.5, "PBEsol": 11.5, "LDA": 13.5}, {"member": "(100)", "note": "As the cell repeats, its added Al atoms form endless sheets of sites under 4.7 Å apart. By formal charges, its ions' shifts give a polarisation in µC/cm² of 14.4 in r²SCAN+rVV10, 15.8 in PBEsol and 13.5 in the LDA. Its own record lists a doubt.", "r²SCAN+rVV10": 35.6, "PBEsol": 35.1, "LDA": 34.2}, {"member": "(101)", "note": "As the cell repeats, its added Al atoms form endless sheets of sites under 4.7 Å apart. By formal charges, its ions' shifts give a polarisation in µC/cm² of 15.3 in r²SCAN+rVV10, 16.6 in PBEsol and 14.2 in the LDA. Its own record lists a doubt.", "r²SCAN+rVV10": 15.9, "PBEsol": 13.7, "LDA": 16.0}, {"member": "(110)", "note": "As the cell repeats, its added Al atoms form endless sheets of sites under 4.7 Å apart. By formal charges, its ions' shifts give a polarisation in µC/cm² of 14.5 in r²SCAN+rVV10, 16.7 in PBEsol and 13.8 in the LDA. Its own record lists a doubt.", "r²SCAN+rVV10": 24.4, "PBEsol": 25.8, "LDA": 19.1}], "agreement": {"margin": 0.5, "all methods": {"on_each_member's_sign": {"agree": 4, "disagree": 0}, "on_each_pair's_order": {"agree": 6, "disagree": 0}}, "PBEsol against r²SCAN+rVV10": {"on_each_member's_sign": {"agree": 4, "disagree": 0}, "on_each_pair's_order": {"agree": 6, "disagree": 0}, "mean_difference": -0.825, "mean_absolute_difference_as_percent_of_the_mean_size": 6.8, "mean_absolute_difference_in_changes_between_members_as_percent_of_their_mean_size": 16.4}, "LDA against r²SCAN+rVV10": {"on_each_member's_sign": {"agree": 4, "disagree": 0}, "on_each_pair's_order": {"agree": 6, "disagree": 0}, "mean_difference": -1.65, "mean_absolute_difference_as_percent_of_the_mean_size": 7.6, "mean_absolute_difference_in_changes_between_members_as_percent_of_their_mean_size": 23.5}}}, {"quantity": "1000 over the mean static permittivity", "methods_and_checks": ["DFT in VASP at 0 K, in small ordered cells, from structures that the learned potential PET-MAD proposed. Each functional has its own relaxations. A ferroelectric cell's permittivity is that of one frozen domain. So a dopant or strain that makes it more polar can lower it here, and yet raise it at room temperature, by bringing the Curie point nearer. No such permittivity has a check against measurements. Of the checks against measurements that bear on such cells, r²SCAN+rVV10 passed 1 and missed 4, as the members' records say. It missed the check of changes with doping and alloying. A doped cell is one arrangement in one shape of cell, either of which can decide the sign of a change. Undoped rutile TiO₂ is much too soft here. Its permittivity in r²SCAN+rVV10 is about 270 along a and 440 along c, against a measured 90 and 167 at room temperature, and 115 and 251 at 4 K (Samara and Peercy). So it probably turns polar too readily with strain or dopants. In PBEsol even the stress-free crystal distorts, by its vibration at (½, ½, ¼), which the real one doesn't."], "members": [{"member": "(001)", "note": "As the cell repeats, its added Al atoms form endless sheets of sites under 4.7 Å apart. By formal charges, its ions' shifts give a polarisation in µC/cm² of 14.8 in r²SCAN+rVV10, 16 in PBEsol and 13.7 in the LDA. Its own record lists a doubt.", "r²SCAN+rVV10": 22.9, "PBEsol": 20.7, "LDA": 22.7}, {"member": "(100)", "note": "As the cell repeats, its added Al atoms form endless sheets of sites under 4.7 Å apart. By formal charges, its ions' shifts give a polarisation in µC/cm² of 14.4 in r²SCAN+rVV10, 15.8 in PBEsol and 13.5 in the LDA. Its own record lists a doubt.", "r²SCAN+rVV10": 20.5, "PBEsol": 18.9, "LDA": 19.9}, {"member": "(101)", "note": "As the cell repeats, its added Al atoms form endless sheets of sites under 4.7 Å apart. By formal charges, its ions' shifts give a polarisation in µC/cm² of 15.3 in r²SCAN+rVV10, 16.6 in PBEsol and 14.2 in the LDA. Its own record lists a doubt.", "r²SCAN+rVV10": 22.1, "PBEsol": 19.9, "LDA": 21.8}, {"member": "(110)", "note": "As the cell repeats, its added Al atoms form endless sheets of sites under 4.7 Å apart. By formal charges, its ions' shifts give a polarisation in µC/cm² of 14.5 in r²SCAN+rVV10, 16.7 in PBEsol and 13.8 in the LDA. Its own record lists a doubt.", "r²SCAN+rVV10": 18.1, "PBEsol": 19.9, "LDA": 16.6}], "agreement": {"margin": 0.4, "all methods": {"on_each_member's_sign": {"agree": 4, "disagree": 0}, "on_each_pair's_order": {"agree": 4, "disagree": 1, "too_close_to_tell": 1}}, "PBEsol against r²SCAN+rVV10": {"on_each_member's_sign": {"agree": 4, "disagree": 0}, "on_each_pair's_order": {"agree": 4, "disagree": 1, "too_close_to_tell": 1}, "mean_difference": -1.05, "mean_absolute_difference_as_percent_of_the_mean_size": 9.3, "mean_absolute_difference_in_changes_between_members_as_percent_of_their_mean_size": 78.8}, "LDA against r²SCAN+rVV10": {"on_each_member's_sign": {"agree": 4, "disagree": 0}, "on_each_pair's_order": {"agree": 6, "disagree": 0}, "mean_difference": -0.65, "mean_absolute_difference_as_percent_of_the_mean_size": 3.1, "mean_absolute_difference_in_changes_between_members_as_percent_of_their_mean_size": 26.3}}}, {"quantity": "the permittivity between fields of ±1 MV/cm normal to the film", "methods_and_checks": ["DFT in VASP at 0 K, in small ordered cells, from structures that the learned potential PET-MAD proposed. Each functional has its own relaxations. Of the checks against measurements that bear on such cells, r²SCAN+rVV10 passed none and missed 1, as the members' records say. A doped cell is one arrangement in one shape of cell, either of which can decide the sign of a change."], "members": [{"member": "(001)", "note": "As the cell repeats, its added Al atoms form endless sheets of sites under 4.7 Å apart. Its own record lists a doubt.", "r²SCAN+rVV10": 72.1, "PBEsol": 85.2, "LDA": 72.5}, {"member": "(100)", "note": "As the cell repeats, its added Al atoms form endless sheets of sites under 4.7 Å apart. Its own record lists a doubt.", "r²SCAN+rVV10": 28.1, "PBEsol": 28.6, "LDA": 29.3}, {"member": "(101)", "note": "As the cell repeats, its added Al atoms form endless sheets of sites under 4.7 Å apart. Its own record lists a doubt.", "r²SCAN+rVV10": 62.2, "PBEsol": 71.6, "LDA": 61.5}, {"member": "(110)", "note": "As the cell repeats, its added Al atoms form endless sheets of sites under 4.7 Å apart. Its own record lists a doubt.", "r²SCAN+rVV10": 44.7, "PBEsol": 41.1, "LDA": 134.0}], "agreement": {"margin": 2.2, "all methods": {"on_each_member's_sign": {"agree": 4, "disagree": 0}, "on_each_pair's_order": {"agree": 4, "disagree": 2}}, "PBEsol against r²SCAN+rVV10": {"on_each_member's_sign": {"agree": 4, "disagree": 0}, "on_each_pair's_order": {"agree": 6, "disagree": 0}, "mean_difference": 4.85, "mean_absolute_difference_as_percent_of_the_mean_size": 12.8, "mean_absolute_difference_in_changes_between_members_as_percent_of_their_mean_size": 39.5}, "LDA against r²SCAN+rVV10": {"on_each_member's_sign": {"agree": 4, "disagree": 0}, "on_each_pair's_order": {"agree": 4, "disagree": 2}, "mean_difference": 22.6, "mean_absolute_difference_as_percent_of_the_mean_size": 44.2, "mean_absolute_difference_in_changes_between_members_as_percent_of_their_mean_size": 181.1}}}, {"quantity": "the gap, in eV", "methods_and_checks": ["DFT in VASP at 0 K, in small ordered cells, from structures that the learned potential PET-MAD proposed. Each functional has its own relaxations, but for the hybrids and any G₀W₀, which are on the r²SCAN+rVV10 structures. Of the checks against measurements that bear on such cells, HSE06 passed 1 and missed none, as the members' records say. A doped cell is one arrangement in one shape of cell, either of which can decide the sign of a change."], "members": [{"member": "(001)", "note": "As the cell repeats, its added Al atoms form endless sheets of sites under 4.7 Å apart. Its own record lists a doubt.", "r²SCAN+rVV10": 2.57, "PBEsol": 2.18, "LDA": 2.13, "HSE06": 3.79, "dielectric-dependent hybrid": 3.81}, {"member": "(100)", "note": "As the cell repeats, its added Al atoms form endless sheets of sites under 4.7 Å apart. Its own record lists a doubt.", "r²SCAN+rVV10": 2.59, "PBEsol": 2.22, "LDA": 2.18, "HSE06": 3.85, "dielectric-dependent hybrid": 3.82}, {"member": "(101)", "note": "As the cell repeats, its added Al atoms form endless sheets of sites under 4.7 Å apart. Its own record lists a doubt.", "r²SCAN+rVV10": 2.54, "PBEsol": 2.16, "LDA": 2.11, "HSE06": 3.77, "dielectric-dependent hybrid": 3.79}, {"member": "(110)", "note": "As the cell repeats, its added Al atoms form endless sheets of sites under 4.7 Å apart. Its own record lists a doubt.", "r²SCAN+rVV10": 2.58, "PBEsol": 2.22, "LDA": 2.19, "HSE06": 3.84, "dielectric-dependent hybrid": 3.81}], "agreement": {"margin": 0.02, "all methods": {"on_each_member's_sign": {"agree": 4, "disagree": 0}, "on_each_pair's_order": {"agree": 1, "disagree": 0, "too_close_to_tell": 5}}, "PBEsol against r²SCAN+rVV10": {"on_each_member's_sign": {"agree": 4, "disagree": 0}, "on_each_pair's_order": {"agree": 2, "disagree": 0, "too_close_to_tell": 4}, "mean_difference": -0.375, "mean_absolute_difference_as_percent_of_the_mean_size": 14.6, "mean_absolute_difference_in_changes_between_members_as_percent_of_their_mean_size": 62.5}, "LDA against r²SCAN+rVV10": {"on_each_member's_sign": {"agree": 4, "disagree": 0}, "on_each_pair's_order": {"agree": 2, "disagree": 0, "too_close_to_tell": 4}, "mean_difference": -0.417, "mean_absolute_difference_as_percent_of_the_mean_size": 16.2, "mean_absolute_difference_in_changes_between_members_as_percent_of_their_mean_size": 106.3}, "HSE06 against r²SCAN+rVV10": {"on_each_member's_sign": {"agree": 4, "disagree": 0}, "on_each_pair's_order": {"agree": 2, "disagree": 0, "too_close_to_tell": 4}, "mean_difference": 1.24, "mean_absolute_difference_as_percent_of_the_mean_size": 48.3, "mean_absolute_difference_in_changes_between_members_as_percent_of_their_mean_size": 93.8}, "dielectric-dependent hybrid against r²SCAN+rVV10": {"on_each_member's_sign": {"agree": 4, "disagree": 0}, "on_each_pair's_order": {"agree": 1, "disagree": 0, "too_close_to_tell": 5}, "mean_difference": 1.24, "mean_absolute_difference_as_percent_of_the_mean_size": 48.2, "mean_absolute_difference_in_changes_between_members_as_percent_of_their_mean_size": 43.8}}}]}